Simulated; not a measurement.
{"formula": "CsBiGeS4", "space_group": "P2_1/c", "property": "relaxed structure and ground state", "method": {"name": "B3LYP", "program": "dft", "in_general": "The crystal is relaxed with density functional theory in a plane-wave PAW code, using B3LYP, a hybrid functional that was fitted to molecules, with a fifth of exact exchange, with spin. DFT starts from a learned potential's guess (PET-MAD or PET-OMat) where that lies near the starting structure, and from the starting structure too where the guess goes far. A few collinear magnetic orders are tried wherever a moment survives, and the relaxation keeps the starting symmetry unless such an order lowers it. All this is at 0 K, for perfectly ordered crystals, without zero-point energy, spin–orbit coupling, a Hubbard U or long-range dispersion forces. Here r²SCAN relaxes each crystal first and searches its magnetic orders. B3LYP then relaxes it again on a coarser k-mesh, and its energy is corrected to the usual mesh by the change that r²SCAN shows between the two. In HSE06, where we tested it, that leaves an error of about 2 meV per atom in an insulator, and up to 20 in a metal. Where both functionals give a crystal no moments and a gap of over 0.15 eV, and r²SCAN shows that the coarser mesh displaces its structure, that is corrected in the same way.", "caveats": ["Spin–orbit coupling, which is left out, may narrow this gap. In our tests on 266 insulators with bismuth, pooled over methods from PBE and r²SCAN to hybrids and G₀W₀, it took 0.45 eV off the gap in the median, and up to 1.7."]}, "values": {"volume_Å3_per_atom": 33.81, "density_g_per_cm3": 3.81, "formation_energy_eV_per_atom": -0.725, "band_gap_eV": 3.57, "least_direct_gap_eV": 3.58, "magnetic_order": "none"}, "structure": {"cell": {"a": 6.91, "b": 7.446, "c": 19.926, "beta": 112.55}, "sites": [["Cs", "4e", 0.2381, 0.2362, 0.4662], ["Bi", "4e", 0.31, 0.6506, 0.2757], ["Ge", "4e", 0.1219, 0.2277, 0.6612], ["S", "4e", 0.1691, 0.1742, 0.7789], ["S", "4e", 0.2172, 0.7173, 0.4005], ["S", "4e", 0.2519, 0.5166, 0.1324], ["S", "4e", 0.3049, 0.0303, 0.1513]], "relaxed_in": "B3LYP", "starting_structure": "a measured one from the Crystallography Open Database", "before_relaxation": {"space_group": "P2_1/c", "cell": {"a": 6.547, "b": 6.928, "c": 18.888, "beta": 110.17}, "sites": [["Cs", "4e", 0.2272, 0.2452, 0.4649], ["Bi", "4e", 0.3212, 0.6867, 0.2776], ["Ge", "4e", 0.1243, 0.2187, 0.6595], ["S", "4e", 0.1519, 0.1623, 0.779], ["S", "4e", 0.2212, 0.7455, 0.409], ["S", "4e", 0.2991, 0.5276, 0.1351], ["S", "4e", 0.3047, 0.0183, 0.148]]}}, "measured": ["Measured at 153 K: a = 6.547 Å, b = 6.928 Å, c = 18.888 Å and β = 110.17° (Yao et al., Inorganic Chemistry, 2002; COD 4319065). The relaxed volume is 17.7% larger. In the measured cell, the relaxed fractional coordinates put the farthest atom 0.30 Å from its measured place."], "notes_on_the_results": {"notes": ["Relaxed CsBiGeS₄: space group P2_1/c, 28 atoms in the primitive cell, 33.81 Å³ per atom, 3.81 g/cm³", "Neighbours: Cs has 8 S at 3.59 to 4.20 Å [2 more S at 4.85 to 4.93 Å]. Bi has 5 S (4 at 2.62 to 2.90 and 1 at 3.33 Å) [1 more S at 3.75 Å]. Ge has 4 S at 2.20 to 2.27 Å [GeS₄ tetrahedron, angles 102 to 117°]. S1 has 1 Ge at 2.27 Å, 2 Bi at 2.62 and 3.33 Å and 1 Cs at 3.64 Å. S2 has 1 Ge at 2.23 Å, 1 Bi at 2.84 Å (Ge–S–Bi 95°) and 3 Cs (1 at 3.70, 1 at 3.80 and 1 at 4.06 Å). S3 and S4 have 1 Ge at 2.20 to 2.25 Å, 1 Bi at 2.65 to 2.90 Å (Ge–S–Bi 87 to 99°) and 2 Cs at 3.59 to 4.20 Å. The shortest Bi–Ge distance is 3.54 Å.", "Formation energy: −0.725 eV per atom, from bcc Cs (space group Im-3m), rhombohedral Bi (space group R-3m), Ge (space group Fd-3m) and orthorhombic S₈ (space group Fddd).", "Magnetism: no moments.", "r²SCAN had relaxed the crystal to 29.72 Å³ per atom.", "Band gap (B3LYP): 3.57 eV, indirect, from a point near k = (0.4, 0.15, 0.04) to the zone-boundary point k = (0.5, 0, −1). At their nearest, the two edges' k-points lie 0.15 Å⁻¹ apart. The least direct gap is 3.58 eV, at a point near k = (0.5, 0.07, −1). Spin–orbit coupling, which is left out, may narrow this gap. In our tests on 266 insulators with bismuth, pooled over methods from PBE and r²SCAN to hybrids and G₀W₀, it took 0.45 eV off the gap in the median, and up to 1.7. On this structure r²SCAN's gap is 2.66 eV, and its least direct gap is 2.67 eV. Here k is in the reciprocal axes of the conventional cell."]}, "run_times": {"this_calculation": ["r²SCAN single point, 3 runs (28 atoms): from 11 s (12 k-points, spin-polarised) to 19 s (60 k-points) on 16 vCPUs, summing to 43 s.", "r²SCAN single point (28 atoms, 9 k-points): 19 s on 4 vCPUs (Intel Xeon).", "r²SCAN relaxation (28 atoms, 12 k-points, 9 steps): 24 s on 16 vCPUs (Intel Xeon).", "B3LYP relaxation, 2 runs (28 atoms, 9 k-points): 34 s (2 steps) and 2.0 min (9 steps) on 32 vCPUs.", "r²SCAN single point with band energies, 3 runs (28 atoms, 12 k-points): from 22 s (bands at 49 k-points) to 42 s (bands at 39 k-points) on 16 vCPUs (AMD EPYC), summing to 91 s.", "B3LYP single point with band energies (28 atoms, 8 k-points, bands at 3 k-points): 36 s on 32 vCPUs (AMD EPYC).", "Together these used 2.4 vCPU-hours."]}}